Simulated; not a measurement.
{"formula": "CuN3", "space_group": "I4_1/amd", "property": "surface energy and band edges", "of": {"face": "(3 1 0)", "termination": "N, with half a plane of Cu2N2 at 0.16 Å, N at 0.33 Å, N at 0.93 Å, half a plane of Cu2N2 at 1.41 Å and N at 1.91 Å beneath it as cut"}, "method": {"name": "r²SCAN+rVV10 on a slab", "program": "dft"}, "notes": ["The cut isn't flat, but goes round some atoms.", "The cut breaks 16.5 Cu–N (2.49 Å) bonds per nm², for the two new faces together.", "The slab is bare and stoichiometric. A learned potential (PET-OMat) chose its cut and starting positions, from which r²SCAN+rVV10 relaxed it, with its middle held.", "The remaining notes are on the crystal's structure and ground state.", "r²SCAN makes azides too stable beside N₂. So an azide can seem stable though the real one would release energy by giving off N₂."], "caution": "Some of these results are doubtful; see the notes after them.", "structure": {"origin_choice": 2, "cell": {"a": 7.915, "c": 5.811}, "sites": [["Cu", "8c", 0, 0, 0], ["N", "8d", 0, 0, 0.5], ["N", "16h", 0, 0.0653, 0.6824]], "relaxed_in": "r²SCAN+rVV10", "starting_structure": "a calculated one from the Materials Project", "slab": {"atoms": 80, "thickness_A": 12.5, "surface_cell": {"a": 5.81, "b": 12.85, "gamma": 76.9}}}, "values": {"surface_energy_J_per_m2": null, "ionisation_energy_eV": null, "electron_affinity_eV": null}, "ground_state": {"method": "r²SCAN+rVV10", "program": "dft", "energy_above_hull_meV_per_atom": 598, "magnetic_order": "none"}, "notes_on_the_results": {"notes": ["More than 3.5 Å below the face, neighbouring atoms move 1.1 Å against each other as the slab relaxes, so it may no longer be a piece of this crystal. So its figures are unreliable, and none is given as a value.", "The remaining notes are on the crystal's structure and ground state.", "The crystal's relaxation began in space group I4_1/a with 16 atoms in the primitive cell, and ended within 0.03 Å of the higher symmetry of space group I4_1/amd.", "The crystal's strongest bonds, judged by their lengths, formed chains before its relaxation, and now form a three-dimensional network.", "At its size, the gap in r²SCAN+rVV10 is typically 20 to 40% too narrow, by our tests, and can be under half the real one."], "on_the_method": {"known_error": "None applies, since it gives no value."}}, "run_times": {"this_property": ["The learned potential PET-OMat, first guess at the structure, which DFT may not use (16 atoms): 9 s on 4 vCPUs (AMD EPYC).", "The learned potential PET-OMat, screening and relaxations of candidate slabs, 3 runs (at most 128 atoms): from 2.6 min (1 face) to 11 min (12 faces) on 16 vCPUs (AMD EPYC), summing to 17 min.", "r²SCAN+rVV10 relaxation in a fixed cell, 7 runs (9 k-points, cell with vacuum): from 14 s (32 atoms, 8 steps) to 2.3 min (80 atoms, 15 steps) on 16 vCPUs, summing to 6.0 min.", "r²SCAN+rVV10 single point, 7 runs (cell with vacuum): from 12 s (48 atoms, 12 k-points) to 36 s (80 atoms, 8 k-points) on 16 vCPUs (AMD EPYC), summing to 2.7 min.", "r²SCAN+rVV10 single point, 6 runs: from 8 s (16 atoms, 80 k-points) to 22 s (48 atoms, 6 k-points, cell with vacuum) on 4 vCPUs (AMD EPYC), summing to 87 s.", "r²SCAN+rVV10 single point with band energies, 2 runs (cell with vacuum): 30 s (48 atoms, 16 k-points, bands at 26 k-points) and 56 s (80 atoms, 12 k-points, bands at 22 k-points) on 16 vCPUs (AMD EPYC).", "r²SCAN+rVV10 single point with band energies, 2 runs (16 atoms, bands at 1 k-point): 6 s (45 k-points) and 8 s (5×5×5 k-mesh) on 4 vCPUs (AMD EPYC).", "HSE06 single point with band energies (16 atoms, 5×5×5 k-mesh, bands at 1 k-point): 21 s on 16 vCPUs (AMD EPYC).", "HSE06 single point, 2 runs (cell with vacuum): 2.8 min (32 atoms, 9 k-points) and 6.6 min (48 atoms, 6 k-points) on 16 vCPUs (AMD EPYC).", "Together these used 10 vCPU-hours.", "These runs were for 5 cuts of its faces together."]}}